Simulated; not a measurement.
{"formula": "HgSe", "space_group": "Pnma", "property": "electric field gradients and quadrupole couplings", "method": {"name": "r²SCAN+rVV10", "program": "dft", "known_error": "These runs use's own PAW data, which differ from the ground state's."}, "notes": ["The gradients are for atoms at rest. Vzz is the tensor's principal value of largest size. A coupling is the size of eQVzz/h, for the isotope's tabulated quadrupole moment Q (Stone, IAEA, INDC(NDS)-0833, 2021).", "Spin–orbit coupling is left out, which can move the gradients at and beside Hg. In our tests it moved some heavy elements' by next to nothing, and Bi's in Bi₂Se₃ by over half.", "We haven't compared a gradient at Hg with measurement, so the known error doesn't cover it."], "caution": "The crystal's structure or ground state is in some doubt; see the notes after the results.", "structure": {"cell": {"a": 8.348, "b": 4.155, "c": 6.31}, "sites": [["Hg", "4c", 0.2137, 0.25, 0.0714], ["Se", "4c", 0.4147, 0.25, 0.7633]], "relaxed_in": "r²SCAN+rVV10", "starting_structure": "a calculated one from the Alexandria database"}, "values": {"sites": {"Hg": {"Vzz_1e21_V_per_m2": 53.0, "asymmetry": 0.23, "Vzz_axis": "at 90° to its shortest bond (to Se)", "isotope": "201Hg", "quadrupole_coupling_size_MHz": 496, "highest_NQR_line_MHz": 250}, "Se": {"Vzz_1e21_V_per_m2": -10.3, "asymmetry": 0.48}}}, "ground_state": {"method": "r²SCAN+rVV10", "program": "dft", "energy_above_hull_meV_per_atom": 46, "magnetic_order": "none"}, "notes_on_the_results": {"notes": ["The remaining notes are on the crystal's structure and ground state.", "The crystal lies 46 meV per atom above another structure of this formula, one from the Materials Project in space group P3_221.", "Another structure of this formula, a measured one (COD 9000047) in space group F-43m, lies 21 meV per atom below the crystal.", "In r²SCAN+rVV10, a gap as narrow as this crystal's is often half the real one, or less."]}, "run_times": {"this_property": ["r²SCAN+rVV10 single point with electric field gradients (8 atoms, 200 k-points): 23 s on 4 vCPUs (Intel Xeon)."]}}